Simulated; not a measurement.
{"formula": "Ba2Pd2Cu15", "space_group": "R-3m", "property": "optical response and colour of a metal", "method": {"name": "r²SCAN", "program": "dft", "known_error": "In our tests on 21 metals, its reflectance near 633 nm missed the measured one by 4 percentage points in the median, but by 19 to 28 in copper, TiN and AuAl₂, and in an earlier test by 38 in VN."}, "notes": ["The spectrum is that of independent particles, without local fields or spin–orbit coupling. The free electrons' damping isn't calculated, but taken as 0.1 eV. The transitions between bands are smeared by 0.1 eV, and their lifetimes, which would smooth peaks and dips, are left out.", "A reflectance is a flat surface's at normal incidence, and the colour is that of its mirror reflection in daylight. They and ε are means over polarisations. The film is free-standing and has that mean ε, and the sunlight is AM1.5G. The sphere is far smaller than the wavelength, and a value for a range is a mean over photon energy.", "r²SCAN puts the filled d bands of Cu too high, so any transitions from them begin too low, in a true metal by some tenths of an eV.", "The lowest plasmon is taken as the first energy at which ε₁ rises through zero with an ε₂ under 2, or under 5 if that zero is sharp."], "structure": {"cell": {"a": 8.847, "c": 12.594}, "sites": [["Ba", "6c", 0, 0, 0.3437], ["Pd", "6c", 0, 0, 0.1034], ["Cu", "9d", 0.5, 0, 0.5], ["Cu", "18f", 0.2822, 0, 0], ["Cu", "18h", 0.1709, 0.8291, 0.4916]], "relaxed_in": "r²SCAN", "starting_structure": "a guess, made by putting other elements into a known structure and scaling its cell"}, "values": {"unscreened_plasma_energy_of_free_electrons_eV": 3.89, "least_unscreened_plasma_energy_over_polarisations_eV": 3.61, "polarisation_of_plasmon_and_onset": "along c", "lowest_plasmon_eV": null, "interband_onset_eV": null, "reflectance_percent": {"450 nm": 53, "550 nm": 54, "633 nm": 60, "650 nm": 61}, "permittivity_at_633_nm": {"ε1": -6.9, "ε2": 14}, "interband_ε2": {"0.5 eV": 114, "0.75 eV": 53, "1 eV": 33, "1.25 eV": 24, "1.5 eV": 22, "2 eV": 13, "3 eV": 12, "5 eV": 4.3}, "plasmonic_quality_−ε1/ε2_at_633_nm": 0.5, "colour_CIELAB": {"L*": 79, "a*": 3, "b*": 2, "C*": 4}, "sunlight_absorbed_by_an_opaque_piece_percent": 35, "daylight_through_a_10_nm_film_percent": 31, "width_of_hyperbolic_range_eV": 0.0, "absorption_of_a_small_sphere_in_water_um2_per_um3": {"400 to 700 nm": 20, "700 to 1350 nm": 5.1}, "mean_interband_ε2_from_800_to_2500_nm": 42}, "ground_state": {"method": "r²SCAN", "program": "dft", "energy_above_hull_meV_per_atom": 100, "magnetic_order": "none"}, "notes_on_the_results": {"notes": ["The free electrons' plasma energy is 3.89 eV (3.6 across c and 4.4 along c). The plasmon is given for light polarised along c, where the crystal conducts best. That polarisation's ε₁ first rises through zero at 7.72 eV, but with an ε₂ of 2.3 that is too damped to count as a plasmon. With such a loss a zero counts only if its width is under a fifth of its energy, and this one's width is 4.23 eV. That polarisation has no plasmon up to 23 eV.", "For light polarised along c, the ε₂ of the transitions between bands is already over 1 at 0.3 eV, the lowest energy that is looked at, so no onset is given.", "At 633 nm, by axis, ε is −8.6 + 15i across c and −3.6 + 13i along c. Depending on the polarisation, it reflects 63% across c and 53% along c, a contrast of 10 points.", "The absorption of a small sphere of it in water has no strong, clear peak between 0.5 and 5 eV, but rises to 113 μm² per μm³ by 5 eV. The sphere's plasmon needs ε₁ near −3.5 and a small ε₂.", "From 7.72 eV to 7.98 eV, ε₁ is negative for one polarisation and positive for another. But to count as hyperbolic it has to be larger in size than ε₂ in both, and no such range is 0.05 eV wide. Within that stretch it comes nearest at 7.80 eV, where ε is −0.09 + 2.4i across c and 0.09 + 2.2i along c."]}, "run_times": {"this_property": ["r²SCAN single point with independent-particle optics (19 atoms, 200 k-points, 279 bands, k·p interpolation between the k-points): 9.5 min on 4 vCPUs (Intel Xeon)."]}}